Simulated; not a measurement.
{"formula": "Mg2Co2Al", "space_group": "Immm", "property": "plasma frequency and Fermi velocity", "method": {"name": "r²SCAN", "program": "The DFT code and BoltzTraP2 26.3.1", "known_error": "In our tests on 28 metals, its plasma frequencies missed the measured ones by 13% in the median and were mostly too high, most of all in the magnets Fe and FeSn, at 1.7 and 2.6 times the measured."}, "notes": ["BoltzTraP2 interpolated the bands from 585 irreducible k-points. The sums over the Fermi surface are at 300 K, without spin–orbit coupling. The plasma frequency is Drude's, unscreened. All electrons are taken to have one mean free path λ, which isn't calculated. Correlations that make electrons heavier are left out.", "These are the figures of the magnetic order that is given, and can change much with that order.", "The remaining notes are on the crystal's structure and ground state.", "r²SCAN puts the magnetic metals Cr, Fe and Co too low in energy beside many of their compounds, so one that has been made can seem unstable, most of all where that element is among its competing phases.", "r²SCAN can give a metal moments that are too large, or that the real one lacks, and can choose the wrong order."], "caution": "The crystal's structure or ground state is in some doubt; see the notes after the results.", "structure": {"cell": {"a": 4.064, "b": 4.926, "c": 7.709}, "sites": [["Mg", "4i", 0, 0, 0.3055], ["Co", "4g", 0, 0.2601, 0], ["Al", "2b", 0, 0.5, 0.5]], "relaxed_in": "r²SCAN", "starting_structure": "a guess, made by putting other elements into a known structure and scaling its cell"}, "values": {"plasma_frequency_eV": 3.98, "rms_fermi_velocity_1e5_m_per_s": 4.78, "resistivity_times_mean_free_path_1e-16_ohm_m2": 16.6, "lowest_plasma_frequency_eV": 2.29, "highest_plasma_frequency_eV": 5.65, "resistivity_times_mean_free_path_along_best_axis_1e-16_ohm_m2": 9.41, "resistivity_times_mean_free_path_along_worst_axis_1e-16_ohm_m2": 33.0}, "ground_state": {"method": "r²SCAN", "program": "dft", "energy_above_hull_meV_per_atom": 235, "magnetic_order": "antiferromagnetic"}, "notes_on_the_results": {"notes": ["The plasma frequency is 5.65 eV along a, 3.22 along b and 2.29 along c, with a root mean square of 3.98. On their own k-mesh, these sums have 0.41 states per eV and atom at the Fermi level.", "The resistivity times λ is 9.41 × 10⁻¹⁶ Ω m² along a, 22.7 along b and 33.0 along c, with a harmonic mean of 16.6.", "The remaining notes are on the crystal's structure and ground state.", "The crystal's relaxation moved far from the starting structure.", "Against the structure on which the magnetic orders were first compared, the lowest one's relaxation strains the crystal by up to 3.5% and shifts atoms by up to 0.05 Å."]}, "run_times": {"this_property": ["r²SCAN single point with band energies, 5 runs (10 atoms, 960 k-points, spin-polarised): from 18 s (bands at 96 k-points) to 34 s (bands at 585 k-points) on 16 vCPUs (AMD EPYC), summing to 2.1 min.", "BoltzTraP2, band interpolation and Boltzmann transport, 3 runs (10 atoms, 14 bands): from 8 s (96 irreducible k-points) to 14 s (230 irreducible k-points) on 4 vCPUs (AMD EPYC), summing to 33 s.", "Together these used 36 vCPU-minutes."]}}